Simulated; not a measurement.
{"formula": "YRhGe2", "space_group": "Immm", "property": "surface energy and work function", "of": {"face": "(0 0 1)", "termination": "half a plane of Y, with 2 Ge at 1.24 Å beneath it as cut"}, "method": {"name": "r²SCAN on a slab", "program": "dft", "known_error": "In our r²SCAN tests, work functions were 0.2 eV too low on average and up to 0.7 (37 faces of 16 crystals), and five elements' mean surface energies within 21% of measurement; compounds' are untested."}, "notes": ["The surface stress is rough: in our test on one face of a metal, it went from 0.8 to 1.9 N/m with the mesh and the thickness.", "The cut leaves half of one plane on each side, and a face that ends in a whole plane can have very different values.", "The cut breaks 26.4 Y–Ge (3.23 to 3.40 Å), 10.6 Y–Rh (3.17 Å) and 5.3 Ge–Ge (2.46 to 2.50 Å) bonds per nm², for the two new faces together.", "The slab is bare and stoichiometric. A learned potential (PET-OMat) chose its cut and starting positions, from which r²SCAN relaxed it. A reconstruction may have been missed, and no other thickness was tried."], "caution": "The crystal's structure or ground state is in some doubt; see the notes after the results.", "structure": {"cell": {"a": 4.271, "b": 8.854, "c": 15.916}, "sites": [["Y", "4g", 0, 0.2364, 0], ["Y", "4i", 0, 0, 0.206], ["Rh", "8l", 0, 0.2481, 0.3534], ["Ge", "4i", 0, 0, 0.4214], ["Ge", "4j", 0.5, 0, 0.0773], ["Ge", "8l", 0, 0.3464, 0.1983]], "relaxed_in": "r²SCAN", "starting_structure": "a calculated one from the Open Quantum Materials Database", "slab": {"atoms": 64, "thickness_A": 15.9, "surface_cell": {"a": 8.54, "b": 8.85, "gamma": 90.0}}}, "values": {"surface_energy_J_per_m2": 1.3, "work_function_eV": 2.79, "tensile_surface_stress_averaged_over_directions_N_per_m": -0.4, "outer_atoms_move_out_from_slab_middle_A": {"Y": -0.4}}, "ground_state": {"method": "r²SCAN", "program": "dft", "energy_above_hull_meV_per_atom": 0, "magnetic_order": "none"}, "notes_on_the_results": {"notes": ["Another cut of this face gives 1.37 J/m², as the mean of its two sides.", "The remaining notes are on the crystal's structure and ground state.", "Learned potentials relaxed some other structures of this formula and put them higher, and DFT didn't calculate them, so one may still be lower."]}, "run_times": {"this_property": ["The learned potential PET-OMat, first guess at the structure, which DFT may not use (16 atoms): 6 s on 4 vCPUs (Intel Xeon).", "The learned potential PET-OMat, screening and relaxations of candidate slabs, 3 runs (at most 112 atoms): from 54 s (1 face) to 5.9 min (14 faces) on 16 vCPUs (AMD EPYC), summing to 8.2 min.", "r²SCAN relaxation in a fixed cell, 3 runs (cell with vacuum, 6 steps): from 83 s (64 atoms, 25 k-points) to 92 s (80 atoms, 15 k-points) on 16 vCPUs, summing to 4.3 min.", "r²SCAN relaxation in a fixed cell (32 atoms, 45 k-points, cell with vacuum, 5 steps): 2.8 min on 4 vCPUs (Intel Xeon 6975P-C).", "r²SCAN single point, 4 runs: from 1.9 min (80 atoms, 28 k-points, cell with vacuum) to 3.2 min (32 atoms, 441 k-points) on 16 vCPUs, summing to 8.9 min.", "r²SCAN single point, 4 runs: from 2.2 min (32 atoms, 91 k-points, cell with vacuum) to 9.6 min (64 atoms, 49 k-points, cell with vacuum) on 4 vCPUs, summing to 19 min.", "Together these used 7.2 vCPU-hours.", "These runs were for 4 cuts of its faces together."]}}